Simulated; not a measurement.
{"formula": "ThIr2", "space_group": "Fd-3m", "property": "relaxed structure and formation energy", "method": {"name": "r²SCAN", "program": "our DFT code", "known_error": "On alloys and other crystals with few anions or none in our tests, it missed measured formation enthalpies by 0.05 eV per atom and volumes by 1.5% on average. Its competing phases and elements may have used one too. Put on one zero, their energies agreed within 0.13 meV per atom in nine of ten, but about one magnetic run in fifty ended in another state."}, "notes": ["A learned potential took the relaxation's first steps, and DFT finished it. No distortion of lower symmetry was looked for, except any that an order of spins or orbitals brings, so the crystal may be unstable against one.", "The values with spin–orbit coupling rest on a further run, with no atom moved. All the others leave it out. In our tests on ThN and ThTe, the coupling raised the formation energy by 0.01 eV per atom in our DFT code, but by 0.06 and 0.03 in VASP.", "The hull is built from a list of measured and predicted phases of these elements, in the same method. Most of those were relaxed by a learned potential and then loosely by DFT, which in a few left the potential's cell as it was.", "In our tests the cohesive energies of 22 transition metals missed by 0.4 eV per atom on average, and a compound carries its elements' errors in proportion.", "In our tests the cohesive energies of Th to Cm missed by up to 1 eV per atom.", "The states at the Fermi level are averaged over about 0.1 eV.", "The formation energy is relative to fcc Th and fcc Ir.", "Our list of phases has no other structure of this formula, so none was compared.", "Thorium has no stable isotope, so this crystal is radioactive."], "structure": {"origin_choice": 2, "cell": {"a": 7.676}, "sites": [["Th", "8a", 0.125, 0.125, 0.125], ["Ir", "16d", 0.5, 0.5, 0.5]], "relaxed_in": "r²SCAN", "before_relaxation": {"source": "a measured one from the Crystallography Open Database", "space_group": "Fd-3m", "origin_choice": 2, "cell": {"a": 7.642}, "sites": [["Th", "8a", 0.125, 0.125, 0.125], ["Ir", "16d", 0.5, 0.5, 0.5]]}}, "values": {"formation_energy_eV_per_atom": -0.864, "energy_above_hull_meV_per_atom": 7, "cohesive_energy_eV_per_atom": 7.59, "band_gap_eV": 0.0, "states_at_fermi_level_per_eV_per_atom": 1.04, "unenhanced_sommerfeld_coefficient_mJ_per_K2_per_mol_of_atoms": 2.46, "density_g_per_cm3": 18.11, "volume_Å3_per_atom": 18.84, "magnetic_order": "none", "formation_energy_with_spin_orbit_eV_per_atom": -0.883, "band_gap_with_spin_orbit_eV": 0.0, "states_at_fermi_level_with_spin_orbit_per_eV_per_atom": 1.0, "dimensions_of_bonding": 3, "is_polar": false, "nearest_neighbours_Å": {"Ir–Ir": 2.71, "Th–Ir": 3.18}, "neighbours": {"Th": "12 Ir at 3.18 Å and 4 Th at 3.32 Å", "Ir": "6 Ir at 2.71 Å and 6 Th at 3.18 Å [icosahedron]"}, "lowest_mixture_of_other_formulas": [{"formula": "Th7Ir16", "space_group": "I-42m", "share_of_atoms": 0.852, "formation_energy_eV_per_atom": -0.833, "structure_is_by_analogy": true}, {"formula": "ThIr", "space_group": "Cmcm", "share_of_atoms": 0.148, "formation_energy_eV_per_atom": -1.089, "structure_is_from": "the Materials Project"}], "energy_above_that_mixture_meV_per_atom": 7}, "measured": ["Measured at an unlisted temperature: a = 7.642 Å (Kleykamp, Journal of the Less-Common Metals 63, P25, 1979; COD 1538761). The relaxed volume is 1.3% larger.", "The measured enthalpy of formation is −0.808 ± 0.035 eV per atom, by high-temperature direct synthesis calorimetry, taken here to be of the form with space group Fd-3m (Wang et al., Journal of Alloys and Compounds, 2000).", "A measured enthalpy of formation is usually for about 298 K, and from the elements in their standard states. It includes zero-point motion and the heat that the compound and its elements take up from 0 K, which a calculated formation energy leaves out.", "Measured: band gap 0 eV (a metal, no gap).", "Measured: formation enthalpy -234 kJ/mol (high-temperature direct synthesis calorimetry).", "Measured: formation enthalpy -234 kJ/mol, or -0.8084 eV/atom (high-temperature direct synthesis calorimetry).", "Measured: formation enthalpy -234 kJ/mol (give or take 0.035, by high-temperature direct synthesis calorimetry).", "Measured: volume 18.73 Å³/atom (diffraction)."], "notes_on_the_results": {"notes": ["The relaxed crystal is itself among the listed phases, one from the Materials Project, and the Materials Project or the COD lists a sample in its space group.", "No lower state came from starting with parallel or opposed spins."]}, "run_times": {"relaxation_and_ground_state": ["Our DFT code, r²SCAN single point, 12 runs: from 5 s (6 atoms, 7×7×7 k-mesh, light settings) to 29 s (12 atoms, 216 k-points, spin-polarised, light settings) on 4 vCPUs (AMD EPYC), summing to 2.2 min.", "Our DFT code, r²SCAN single point, 4 runs (12 atoms, spin-polarised, light settings): from 8 s to 17 s (both of those: 256 k-points) on 16 vCPUs (AMD EPYC), summing to 46 s.", "Our DFT code, r²SCAN relaxation (6 atoms, 7×7×7 k-mesh, 2 steps): 9 s on 4 vCPUs (AMD EPYC).", "Our DFT code, r²SCAN single point with band energies (6 atoms, 432 k-points, bands at 72 k-points): 8 s on 4 vCPUs (AMD EPYC).", "Our DFT code, r²SCAN single point with density of states (6 atoms, 6×6×6 k-mesh, 12×12×12 k-mesh for the density of states): 7 s on 4 vCPUs (AMD EPYC).", "Our DFT code, r²SCAN+SOC single point with density of states (6 atoms, 6×6×6 k-mesh, 12×12×12 k-mesh for the density of states): 9 s on 16 vCPUs (AMD EPYC).", "Together these used 25 vCPU-minutes."]}}